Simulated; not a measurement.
{"formula": "Zr4AuC2", "space_group": "Cmcm", "property": "optical response and colour of a metal", "method": {"name": "r²SCAN", "program": "dft", "known_error": "In our tests on 21 metals, its reflectance near 633 nm missed the measured one by 4 percentage points in the median, but by 19 to 28 in copper, TiN and AuAl₂, and in an earlier test by 38 in VN."}, "notes": ["The spectrum is that of independent particles, without local fields or spin–orbit coupling. The free electrons' damping isn't calculated, but taken as 0.1 eV. The transitions between bands are smeared by 0.1 eV, and their lifetimes, which would smooth peaks and dips, are left out.", "A reflectance is a flat surface's at normal incidence, and the colour is that of its mirror reflection in daylight. They and ε are means over polarisations. The film is free-standing and has that mean ε, and the sunlight is AM1.5G. The sphere is far smaller than the wavelength, and a value for a range is a mean over photon energy.", "The lowest plasmon is taken as the first energy at which ε₁ rises through zero with an ε₂ under 2, or under 5 if that zero is sharp. The strongest peak of energy loss can lie far higher. Over 8 eV ε₁ often grazes zero, so the plasmon can be many eV wide, and another zero could have counted. Its energy hasn't been tested against measurement."], "values": {"unscreened_plasma_energy_of_free_electrons_eV": 3.03, "least_unscreened_plasma_energy_over_polarisations_eV": 1.87, "polarisation_of_plasmon_and_onset": "along a", "lowest_plasmon_eV": 15.54, "interband_onset_eV": null, "reflectance_percent": {"450 nm": 39, "550 nm": 40, "633 nm": 44, "650 nm": 46}, "permittivity_at_633_nm": {"ε1": 0.93, "ε2": 11}, "interband_ε2": {"0.5 eV": 51, "0.75 eV": 39, "1 eV": 31, "1.25 eV": 26, "1.5 eV": 19, "2 eV": 11, "3 eV": 11, "5 eV": 8.9}, "colour_CIELAB": {"L*": 70, "a*": 3, "b*": 1, "C*": 3}, "sunlight_absorbed_by_an_opaque_piece_percent": 49, "daylight_through_a_10_nm_film_percent": 38, "width_of_hyperbolic_range_eV": 0.0, "absorption_of_a_small_sphere_in_water_um2_per_um3": {"400 to 700 nm": 17, "700 to 1350 nm": 6.6}, "mean_interband_ε2_from_800_to_2500_nm": 32}, "structure": {"cell": {"a": 3.411, "b": 11.42, "c": 12.07}, "sites": [["Zr", "4a", 0, 0, 0], ["Zr", "4c", 0, 0.4223, 0.25], ["Zr", "8f", 0, 0.2625, 0.6059], ["Au", "4c", 0, 0.1098, 0.25], ["C", "8f", 0, 0.364, 0.059]], "relaxed_in": "r²SCAN", "starting_structure": "a calculated one from the Alexandria database"}, "ground_state": {"method": "r²SCAN", "program": "dft", "energy_above_hull_meV_per_atom": 38, "magnetic_order": "none"}, "notes_on_the_results": {"notes": ["The free electrons' plasma energy is 3.03 eV (4.1 along a, 2.6 along b and 1.9 along c). The plasmon is given for light polarised along a, where the crystal conducts best. That polarisation's ε₁ first rises through zero at 2.10 eV, but with an ε₂ of 10 that is too damped to count as a plasmon. The lowest zero that is sharp, or has little loss, is the plasmon at 15.54 eV.", "For light polarised along a, the ε₂ of the transitions between bands is already over 1 at 0.3 eV, the lowest energy that is looked at, so no onset is given. A clear window, in which it stays under 1 just above the plasmon, is looked for only where the plasmon lies under 5 eV.", "At 633 nm, by axis, ε is −2.6 + 12i along a, −0.17 + 10i along b and 5.6 + 12i along c. Depending on the polarisation, it reflects 50% along a, 43% along b and 39% along c, a contrast of 11 points.", "The absorption of a small sphere of it in water has no strong, clear peak between 0.5 and 5 eV, but rises to 47 μm² per μm³ by 5 eV. The sphere's plasmon needs ε₁ near −3.5 and a small ε₂.", "From 0.35 eV to 2.10 eV, ε₁ is negative for one polarisation and positive for another, and that is the widest of several such stretches. But to count as hyperbolic it has to be larger in size than ε₂ in both, and no such range is 0.05 eV wide. Within that stretch it comes nearest at 1.04 eV, where ε is −14 + 28i along a, −7.2 + 39i along b and 9.5 + 24i along c."]}, "run_times": {"this_property": ["r²SCAN single point with independent-particle optics (14 atoms, 324 k-points, 188 bands, k·p interpolation between the k-points): 63 s on 16 vCPUs (AMD EPYC)."]}}